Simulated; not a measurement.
{"formula": "Cu2FeSiS4", "space_group": "Pmn2_1", "property": "thermal expansion", "method": {"name": "the quasi-harmonic approximation to first order (Grüneisen's relation), by finite displacements in r²SCAN", "program": "The DFT code for the forces and stresses, with our own scripts for the phonons and their sums", "known_error": "In our test of r²SCAN on 31 insulators without moments, mostly simple and all bonded in three dimensions, the mean coefficient near 300 K was typically 9% from the measured one, and nine in ten were within 20%, while the seven whose axes were compared, all uniaxial, were typically 1 × 10⁻⁶/K off along an axis and 4 at worst, which a crystal that expands more may exceed."}, "notes": ["The phonons are frozen waves at one special wavevector, in a supercell of 64 atoms, with the crystal pulled and pushed by up to 0.8%.", "The modes and the stiffness are kept as at 0 K, so above 300 K a real crystal's coefficient usually rises further than these do.", "The full quasi-harmonic approximation, which lets the crystal soften as it swells and here, as a simplification, takes each frequency as a straight line in the strain, tends to overshoot in insulators.", "In our test, a finer set of wavevectors typically moved the Grüneisen parameter of a group of modes by under 0.1, but by up to 0.4, and its mean frequency by up to 6%.", "The listed modes are at the volume of 0 K, and their Grüneisen parameters are for pressure from all sides. A single mode's is less sure than a group's, above all at a low frequency.", "Left out are defects, melting and other changes of phase, and any anharmonicity beyond the modes' shift with strain.", "The spins are held in their order of 0 K at every temperature, so the change of volume as that order is lost, as in Invar, is left out too, as is their heat capacity.", "Heat's excitation of an ion's low-lying d or f levels isn't calculated, so where such levels are unequally filled the axes can be far off.", "A mean coefficient is over the directions, and at one temperature unless a range is named. The bulk moduli are Reuss's bound. Those at 0 and 300 K are the static lattice's at those temperatures' volumes, so they have only the softening that comes from swelling. The modes are grouped by frequency, and their Grüneisen parameters are weighted by heat capacity. Those, the thermal pressures and any compliances are at the volume of 0 K with zero-point motion, and the mean coefficient is the thermal pressure over three times the modulus there.", "Wavevectors q are in the reciprocal axes of the conventional cell.", "The remaining notes are on the crystal's structure and ground state.", "r²SCAN can choose the wrong magnetic order, or give one to a crystal that really has none."], "caution": "The crystal's structure or ground state is in some doubt; see the notes after the results.", "values": {"mean_linear_expansion_at_300_K_1e-6_per_K": 8.6, "expansion_by_axis_at_300_K_1e-6_per_K": {"a": 6.3, "b": 12.3, "c": 7.3}, "thermal_pressure_by_axis_at_300_K_MPa_per_K": {"a": 2.0, "b": 2.3, "c": 2.1}, "compliances_at_0_K_per_TPa": {"S11": 9.89, "S22": 10.6, "S33": 7.51, "S12": -3.9, "S13": -1.92, "S23": -2.16}, "mean_linear_expansion_by_temperature_1e-6_per_K": {"100 K": 3.5, "200 K": 7.2, "300 K": 8.6, "400 K": 9.2, "500 K": 9.6, "700 K": 9.8, "1000 K": 10.0, "1300 K": 10.1}, "mean_linear_expansion_from_300_to_1000_K_1e-6_per_K": 9.7, "fully_quasi_harmonic_expansion_at_300_K_1e-6_per_K": 9.0, "mean_gruneisen_parameter_at_300_K": 1.07, "mean_frequency_by_third_of_the_modes_cm-1": {"lowest": 91, "middle": 235, "highest": 389}, "gruneisen_parameter_by_third_of_the_modes": {"lowest": 0.2, "middle": 1.8, "highest": 1.3}, "part_of_mean_expansion_by_third_of_the_modes_1e-6_per_K": {"lowest": 0.7, "middle": 5.1, "highest": 2.9}, "thermal_pressure_at_300_K_MPa_per_K": 2.2, "zero_point_swelling_percent_of_volume": 0.61, "volume_at_300_K_Å3_per_atom": 18.08, "density_at_300_K_g_per_cm3": 3.9, "static_bulk_modulus_GPa": 85, "bulk_modulus_at_0_K_GPa": 83, "bulk_modulus_at_300_K_GPa": 82, "heat_capacity_at_constant_pressure_at_300_K_J_per_K_mol_atoms": 22.1, "specific_heat_at_300_K_J_per_g_K": 0.52, "calculated_wavevectors": [{"at": "q = (0, 1/2, 1/2)", "modes_as_cm-1_and_gruneisen_parameter": [[70, -0.2], [70, -0.2], [80, 0.0], [80, 0.0], [82, 0.0], [82, 0.0], [87, -0.1], [87, -0.1], [88, -0.3], [88, -0.3], [101, 1.1], [101, 1.1], [106, 1.0], [106, 1.0], [112, 0.3], [112, 0.3], [147, 2.0], [147, 2.0], [202, 1.62], [202, 1.62], [207, 1.32], [207, 1.32], [219, 1.66], [219, 1.66], [258, 2.09], [258, 2.09], [276, 2.06], [276, 2.06], [283, 1.92], [283, 1.92], [285, 2.06], [285, 2.06], [299, 1.36], [299, 1.36], [313, 1.46], [313, 1.46], [316, 1.41], [316, 1.41], [322, 1.44], [322, 1.44], [375, 1.15], [375, 1.15], [489, 1.08], [489, 1.08], [495, 1.02], [495, 1.02], [506, 0.99], [506, 0.99]]}]}, "measured": ["Measured: density 3.85 g/cm³ (orthorhombic, calculated from X-ray cell)."], "structure": {"cell": {"a": 7.388, "b": 6.343, "c": 6.108}, "sites": [["Cu", "4b", 0.2483, 0.1738, 0], ["Fe", "2a", 0, 0.3441, 0.488], ["Si", "2a", 0, 0.6705, 0.9897], ["S", "2a", 0, 0.3521, 0.8716], ["S", "2a", 0, 0.6788, 0.3421], ["S", "4b", 0.2371, 0.8321, 0.8726]], "relaxed_in": "r²SCAN", "starting_structure": "a calculated one from the Materials Project"}, "ground_state": {"method": "r²SCAN", "program": "dft", "energy_above_hull_meV_per_atom": 0, "magnetic_order": "antiferromagnetic"}, "notes_on_the_results": {"notes": ["The wavevectors were chosen by the learned potential PET-OMat, which gives 8.8 × 10⁻⁶/K for the mean coefficient at 300 K, on a structure that the potential relaxed and DFT didn't. In our tests such a set typically missed a denser one's mean coefficient by 1%, and one time in ten by 4%, and an axis by three times as much.", "Modes with a negative Grüneisen parameter cancel 3% of what the rest adds to the mean coefficient.", "In DFT the crystal has no imaginary mode at the wavevectors that were calculated for these numbers, near the volume that zero-point motion gives it. It is stable throughout the zone in the learned potential PET-OMat, on a structure that the potential relaxed and DFT didn't.", "A separate calculation of its harmonic spectrum, by frozen waves, found no imaginary mode at its own wavevectors.", "The remaining notes are on the crystal's structure and ground state.", "Without a U, the gap in r²SCAN of a compound with moments on an open d shell can be several times too narrow."]}, "run_times": {"this_property": ["The learned potential PET-OMat, relaxation, and quasi-harmonic phonons in supercells (16-atom unit cell): 3.1 min on 4 vCPUs (AMD EPYC).", "r²SCAN single point, 206 runs (spin-polarised): from 32 s (32 atoms, 5×5×5 k-mesh) to 9.3 min (64 atoms, 60 k-points) on 16 vCPUs, summing to 9.9 h.", "Together these used 159 vCPU-hours."]}}